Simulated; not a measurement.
{"series": "Interstitial H at the dislocations of 4H-SiC", "what_changes": "the dislocation", "about": "These values are gathered from the members' own records, and the series may have further members that aren't given here. A pair of members is compared in the methods that have both. The methods disagree on it if two put it in opposite orders, each by more than any stated margin, and it's otherwise too close to tell if one is within that margin. Signs are counted likewise. A percentage is null where the mean size is within the margin. Agreement between methods doesn't show that they're right.", "quantities": [{"quantity": "the binding energy at the best place found, with the Fermi level at mid-gap unless a note says otherwise, in eV (positive for attraction)", "methods_and_checks": ["Plane-wave PAW DFT, on periodic arrays of dislocations 1 to 4 nm apart. r²SCAN relaxed the structures, and the other methods are single points. This kind of calculation missed its small check against measurements. In Si, r²SCAN binds neutral O 44% and neutral B 90% more strongly than measured, and neutral Au 53% more weakly, though measurements average over sites. A weaker check of sites, mostly against images of nitride alloys, passed with 9 of 10: in eight cases in GaN, AlN and diamond (four from one experiment) r²SCAN puts the solute on the observed side of the core, as its size alone would, and in GaN it picks the dislocation that gathers more Al, but not the one that gathers more Mg. Binding energies in other hosts, and the charge levels, are unchecked."], "members": [{"member": "basal 30° Shockley partial (C core)", "note": "Its charge is 0 at the core and +1 in the perfect crystal. Its record lists doubts.", "r²SCAN": 2.88, "HSE06": 2.51, "dielectric-dependent r²SCAN hybrid": 2.89}, {"member": "basal 30° Shockley partial (Si core)", "note": "Its charge is +1 at the core and +1 in the perfect crystal. Its record lists doubts.", "r²SCAN": 1.55, "HSE06": 1.43, "dielectric-dependent r²SCAN hybrid": 1.56}, {"member": "basal 90° Shockley partial (C core; double period)", "note": "Its charge is 0 at the core and +1 in the perfect crystal.", "r²SCAN": 2.12, "HSE06": 1.77, "dielectric-dependent r²SCAN hybrid": 2.13}, {"member": "basal 90° Shockley partial (C core; single period)", "note": "Its charge is 0 at the core and +1 in the perfect crystal. Its record lists doubts.", "r²SCAN": 2.27, "HSE06": 1.92, "dielectric-dependent r²SCAN hybrid": 2.28}, {"member": "basal 90° Shockley partial (Si core; double period)", "note": "Its charge is +1 at the core and +1 in the perfect crystal.", "r²SCAN": 1.49, "HSE06": 1.39, "dielectric-dependent r²SCAN hybrid": 1.51}, {"member": "basal 90° Shockley partial (Si core; single period)", "note": "Its charge is +1 at the core and +1 in the perfect crystal. Its record lists doubts.", "r²SCAN": 1.52, "HSE06": 1.42, "dielectric-dependent r²SCAN hybrid": 1.54}, {"member": "Frank partial of vacancy type (C core)", "note": "Its charge is 0 at the core and +1 in the perfect crystal. Its record lists doubts.", "r²SCAN": 2.77, "HSE06": 2.54, "dielectric-dependent r²SCAN hybrid": 2.85}, {"member": "Frank partial of vacancy type (Si core)", "note": "Its charge is +1 at the core and +1 in the perfect crystal.", "r²SCAN": 1.85, "HSE06": 1.75, "dielectric-dependent r²SCAN hybrid": 1.88}, {"member": "threading edge (a-type) dislocation", "note": "Its charge is −1 at the core and +1 in the perfect crystal. In r²SCAN the clean cell would itself take up charge at that Fermi level, so the neutral line isn't the true reference there. Its record lists other doubts.", "r²SCAN": 3.92, "HSE06": 3.67, "dielectric-dependent r²SCAN hybrid": 3.82}], "agreement": {"margin": 0.03, "all methods": {"on_each_member's_sign": {"agree": 9, "disagree": 0}, "on_each_pair's_order": {"agree": 32, "disagree": 0, "too_close_to_tell": 4}}, "HSE06 against r²SCAN": {"on_each_member's_sign": {"agree": 9, "disagree": 0}, "on_each_pair's_order": {"agree": 32, "disagree": 0, "too_close_to_tell": 4}, "mean_difference": -0.219, "mean_absolute_difference_as_percent_of_the_mean_size": 9.7, "mean_absolute_difference_in_changes_between_members_as_percent_of_their_mean_size": 14.8}, "dielectric-dependent r²SCAN hybrid against r²SCAN": {"on_each_member's_sign": {"agree": 9, "disagree": 0}, "on_each_pair's_order": {"agree": 34, "disagree": 0, "too_close_to_tell": 2}, "mean_difference": 0.01, "mean_absolute_difference_as_percent_of_the_mean_size": 1.4, "mean_absolute_difference_in_changes_between_members_as_percent_of_their_mean_size": 4.9}}}]}